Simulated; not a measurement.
{"material": "amorphous Y₁O₀.₉₁N₀.₃₉ on 4H-SiC", "family": "amorphous insulators on GaN and silicon carbide", "design": {"channel": "4H-SiC", "host": "Y", "guest": null, "share": 0.5, "nitrogen": 0.3}, "what": "one periodic stack of amorphous Y₁O₀.₉₁N₀.₃₉ and 4H-SiC(0001), with two interfaces", "formula": "Y41C120H24N19O45Si120", "method": "Quenched from the melt with the learned potential PET-MAD, and partly relaxed in r²SCAN with the channel's inner planes held. The barriers use this stack's line-up, HSE06 edges for the channel, and dielectric-dependent PBE0 edges for the vibrating glass. The channel is two mirrored halves, whose backs are capped with hydrogen and face each other across a gap.", "check_against_measurements": {"summary": "Barriers for holes were compared with 18 photoemission values from three groups, mostly of simple oxides on GaN. A change of insulator within one group's values was 0.63 eV off, against 1.03 eV for predicting no change, but among the metal oxides alone it was hardly better than predicting no change. Barriers for electrons failed the same check (1.6 eV off, no better than no change), and oxynitrides, the interface's own dipole and the other properties are unchecked.", "properties": {"barrier for holes": {"bar": "missed, with an error in a change of 0.63 eV, where 0.5 was allowed and predicting no change gives 1.03", "least_change_taken_as_resolved": "0.65 eV"}}, "failed": {"barrier for electrons": "an error in a change of 1.63 eV, against a bar of 0.50 and 1.60 for predicting no change"}}, "known_limit": "Against 12 measured cases on GaN and SiC, ten of this method's conduction edges were within about 0.8 eV, as often high as low. MgO's was about 3 eV too low, and that of an oxide of Al and Ti 1.5 eV too high. So a change in the barrier for electrons between insulators was no better than predicting none.", "caveats": ["By our own rule, a cell is partly crystallised if its cations' strongest Bragg peak is over half a perfect crystal's. Glassy ones have 0.15 to 0.4 of it, and some lie between.", "The hybrid's gaps of these glasses can miss those of real films by about 2 eV either way. Silica's is 9.9 eV against a measured 8.9 (Afanas'ev and Stesmans, 2000), and MgO's barriers on GaN are 2.3 eV for holes and 0.1 for electrons, against a measured 1.2 and 2.8 (Supardan and colleagues, 2019)."], "quench_ps": 13.8, "partly_crystallised": false, "strongest_bragg_peak_of_the_cations": 0.295, "barriers_ev": {"electrons": 0.025, "holes": 0.279}, "r2scan_gap_at_one_k_point_ev": 1.073, "largest_force_left_ev_angstrom": 0.13, "structure_from_learned_potential": {"lattice_angstrom": [[9.228, 5.328, 0.0], [-9.228, 5.328, 0.0], [0.0, 0.0, 47.478]], "sites_fractional": [["Si", 0.9975, 0.4986, 0.5789], ["Si", 0.1637, 0.8339, 0.5779], ["Si", 0.0047, 0.0079, 0.5766], ["Si", 0.1639, 0.3351, 0.5759], ["Si", 0.3307, 0.6659, 0.5784], ["Si", 0.3349, 0.1676, 0.5768], ["Si", 0.4974, 0.5006, 0.5783], ["Si", 0.6741, 0.8333, 0.5783], ["Si", 0.4995, 0.9993, 0.5725], ["Si", 0.6616, 0.3323, 0.5775], ["Si", 0.833, 0.6678, 0.5775], ["Si", 0.8203, 0.1544, 0.5803], ["C", 0.1644, 0.666, 0.565], ["C", 0.331, 0.9986, 0.5638], ["C", 0.1709, 0.1711, 0.5632], ["C", 0.3327, 0.5026, 0.5639], ["C", 0.5019, 0.8318, 0.5653], ["C", 0.4989, 0.3351, 0.5639], ["C", 0.6656, 0.6644, 0.5642], ["C", 0.8337, 0.9995, 0.5637], ["C", 0.6639, 0.1678, 0.5637], ["C", 0.8317, 0.4992, 0.5651], ["C", 0.9993, 0.835, 0.5642], ["C", 0.9923, 0.3296, 0.5651], ["Si", 0.1657, 0.6657, 0.5247], ["Si", 0.3327, 0.9998, 0.5236], ["Si", 0.1674, 0.1677, 0.5239], ["Si", 0.3333, 0.5006, 0.5243], ["Si", 0.5005, 0.8327, 0.5242], ["Si", 0.4998, 0.3342, 0.5243], ["Si", 0.6667, 0.6662, 0.5245], ["Si", 0.8335, 0.0001, 0.5244], ["Si", 0.6669, 0.1674, 0.5238], ["Si", 0.8332, 0.4998, 0.5247], ["Si", 0.9994, 0.8333, 0.5244], ["Si", 0.9979, 0.3324, 0.525], ["C", 0.1667, 0.5, 0.511], ["C", 0.3333, 0.8333, 0.511], ["C", 0.1667, 1.0, 0.511], ["C", 0.3333, 0.3333, 0.511], ["C", 0.5, 0.6667, 0.511], ["C", 0.5, 0.1667, 0.511], ["C", 0.6667, 0.5, 0.511], ["C", 0.8333, 0.8333, 0.511], ["C", 0.6667, 1.0, 0.511], ["C", 0.8333, 0.3333, 0.511], ["C", 0.0, 0.6667, 0.511], ["C", 0.0, 0.1667, 0.511], ["Si", 0.1667, 0.5, 0.4711], ["Si", 0.3333, 0.8333, 0.4711], ["Si", 0.1667, 1.0, 0.4711], ["Si", 0.3333, 0.3333, 0.4711], ["Si", 0.5, 0.6667, 0.4711], ["Si", 0.5, 0.1667, 0.4711], ["Si", 0.6667, 0.5, 0.4711], ["Si", 0.8333, 0.8333, 0.4711], ["Si", 0.6667, 1.0, 0.4711], ["Si", 0.8333, 0.3333, 0.4711], ["Si", 0.0, 0.6667, 0.4711], ["Si", 0.0, 0.1667, 0.4711], ["C", 0.1667, 0.6667, 0.4578], ["C", 0.3333, 0.0, 0.4578], ["C", 0.1667, 0.1667, 0.4578], ["C", 0.3333, 0.5, 0.4578], ["C", 0.5, 0.8333, 0.4578], ["C", 0.5, 0.3333, 0.4578], ["C", 0.6667, 0.6667, 0.4578], ["C", 0.8333, 0.0, 0.4578], ["C", 0.6667, 0.1667, 0.4578], ["C", 0.8333, 0.5, 0.4578], ["C", 0.0, 0.8333, 0.4578], ["C", 0.0, 0.3333, 0.4578], ["Si", 0.1667, 0.6667, 0.4181], ["Si", 0.3333, 0.0, 0.4181], ["Si", 0.1667, 0.1667, 0.4181], ["Si", 0.3333, 0.5, 0.4181], ["Si", 0.5, 0.8333, 0.4181], ["Si", 0.5, 0.3333, 0.4181], ["Si", 0.6667, 0.6667, 0.4181], ["Si", 0.8333, 0.0, 0.4181], ["Si", 0.6667, 0.1667, 0.4181], ["Si", 0.8333, 0.5, 0.4181], ["Si", 0.0, 0.8333, 0.4181], ["Si", 0.0, 0.3333, 0.4181], ["C", 1.0, 0.5, 0.405], ["C", 0.1667, 0.8333, 0.405], ["C", 0.0, 0.0, 0.405], ["C", 0.1667, 0.3333, 0.405], ["C", 0.3333, 0.6667, 0.405], ["C", 0.3333, 0.1667, 0.405], ["C", 0.5, 0.5, 0.405], ["C", 0.6667, 0.8333, 0.405], ["C", 0.5, 1.0, 0.405], ["C", 0.6667, 0.3333, 0.405], ["C", 0.8333, 0.6667, 0.405], ["C", 0.8333, 0.1667, 0.405], ["Si", 1.0, 0.5, 0.3651], ["Si", 0.1667, 0.8333, 0.3651], ["Si", 0.0, 0.0, 0.3651], ["Si", 0.1667, 0.3333, 0.3651], ["Si", 0.3333, 0.6667, 0.3651], ["Si", 0.3333, 0.1667, 0.3651], ["Si", 0.5, 0.5, 0.3651], ["Si", 0.6667, 0.8333, 0.3651], ["Si", 0.5, 1.0, 0.3651], ["Si", 0.6667, 0.3333, 0.3651], ["Si", 0.8333, 0.6667, 0.3651], ["Si", 0.8333, 0.1667, 0.3651], ["C", 0.1667, 0.6667, 0.3518], ["C", 0.3333, 0.0, 0.3518], ["C", 0.1667, 0.1667, 0.3518], ["C", 0.3333, 0.5, 0.3518], ["C", 0.5, 0.8333, 0.3518], ["C", 0.5, 0.3333, 0.3518], ["C", 0.6667, 0.6667, 0.3518], ["C", 0.8333, 0.0, 0.3518], ["C", 0.6667, 0.1667, 0.3518], ["C", 0.8333, 0.5, 0.3518], ["C", 0.0, 0.8333, 0.3518], ["C", 0.0, 0.3333, 0.3518], ["H", 0.1667, 0.6667, 0.3292], ["H", 0.3333, 0.0, 0.3292], ["H", 0.1667, 0.1667, 0.3292], ["H", 0.3333, 0.5, 0.3292], ["H", 0.5, 0.8333, 0.3292], ["H", 0.5, 0.3333, 0.3292], ["H", 0.6667, 0.6667, 0.3292], ["H", 0.8333, 0.0, 0.3292], ["H", 0.6667, 0.1667, 0.3292], ["H", 0.8333, 0.5, 0.3292], ["H", 0.0, 0.8333, 0.3292], ["H", 0.0, 0.3333, 0.3292], ["Si", 0.0052, 0.5101, 0.9982], ["Si", 0.1705, 0.8386, 0.9979], ["Si", 0.997, 0.0047, 0.9984], ["Si", 0.1697, 0.3377, 0.0067], ["Si", 0.3334, 0.6702, 0.9992], ["Si", 0.3285, 0.1702, 0.9979], ["Si", 0.5046, 0.502, 0.001], ["Si", 0.6664, 0.8377, 0.9978], ["Si", 0.4996, 0.0038, 0.9985], ["Si", 0.6649, 0.3331, 0.9995], ["Si", 0.8329, 0.6697, 0.0072], ["Si", 0.8364, 0.1727, 0.9965], ["C", 0.1681, 0.6721, 0.0127], ["C", 0.3324, 0.0043, 0.0122], ["C", 0.1634, 0.1669, 0.0142], ["C", 0.3379, 0.5051, 0.0136], ["C", 0.4988, 0.8356, 0.0128], ["C", 0.4994, 0.3335, 0.0133], ["C", 0.6675, 0.6707, 0.0141], ["C", 0.8333, 0.0049, 0.0123], ["C", 0.6693, 0.1698, 0.0124], ["C", 0.8346, 0.502, 0.0127], ["C", 0.0018, 0.8379, 0.0118], ["C", 0.0015, 0.341, 0.0125], ["Si", 0.1676, 0.6683, 0.0525], ["Si", 0.3337, 0.0007, 0.0521], ["Si", 0.1659, 0.1661, 0.0537], ["Si", 0.3344, 0.5012, 0.0537], ["Si", 0.4998, 0.8345, 0.0523], ["Si", 0.4995, 0.3321, 0.0528], ["Si", 0.6665, 0.6677, 0.0539], ["Si", 0.8329, 0.0016, 0.0521], ["Si", 0.6667, 0.1662, 0.0522], ["Si", 0.8335, 0.4995, 0.0534], ["Si", 0.0011, 0.8351, 0.0532], ["Si", 0.9994, 0.3341, 0.0531], ["C", 0.1667, 0.5, 0.0662], ["C", 0.3333, 0.8333, 0.0662], ["C", 0.1667, 1.0, 0.0662], ["C", 0.3333, 0.3333, 0.0662], ["C", 0.5, 0.6667, 0.0662], ["C", 0.5, 0.1667, 0.0662], ["C", 0.6667, 0.5, 0.0662], ["C", 0.8333, 0.8333, 0.0662], ["C", 0.6667, 1.0, 0.0662], ["C", 0.8333, 0.3333, 0.0662], ["C", 0.0, 0.6667, 0.0662], ["C", 0.0, 0.1667, 0.0662], ["Si", 0.1667, 0.5, 0.1061], ["Si", 0.3333, 0.8333, 0.1061], ["Si", 0.1667, 1.0, 0.1061], ["Si", 0.3333, 0.3333, 0.1061], ["Si", 0.5, 0.6667, 0.1061], ["Si", 0.5, 0.1667, 0.1061], ["Si", 0.6667, 0.5, 0.1061], ["Si", 0.8333, 0.8333, 0.1061], ["Si", 0.6667, 1.0, 0.1061], ["Si", 0.8333, 0.3333, 0.1061], ["Si", 0.0, 0.6667, 0.1061], ["Si", 0.0, 0.1667, 0.1061], ["C", 0.1667, 0.6667, 0.1193], ["C", 0.3333, 0.0, 0.1193], ["C", 0.1667, 0.1667, 0.1193], ["C", 0.3333, 0.5, 0.1193], ["C", 0.5, 0.8333, 0.1193], ["C", 0.5, 0.3333, 0.1193], ["C", 0.6667, 0.6667, 0.1193], ["C", 0.8333, 0.0, 0.1193], ["C", 0.6667, 0.1667, 0.1193], ["C", 0.8333, 0.5, 0.1193], ["C", 0.0, 0.8333, 0.1193], ["C", 0.0, 0.3333, 0.1193], ["Si", 0.1667, 0.6667, 0.1591], ["Si", 0.3333, 0.0, 0.1591], ["Si", 0.1667, 0.1667, 0.1591], ["Si", 0.3333, 0.5, 0.1591], ["Si", 0.5, 0.8333, 0.1591], ["Si", 0.5, 0.3333, 0.1591], ["Si", 0.6667, 0.6667, 0.1591], ["Si", 0.8333, 0.0, 0.1591], ["Si", 0.6667, 0.1667, 0.1591], ["Si", 0.8333, 0.5, 0.1591], ["Si", 0.0, 0.8333, 0.1591], ["Si", 0.0, 0.3333, 0.1591], ["C", 1.0, 0.5, 0.1722], ["C", 0.1667, 0.8333, 0.1722], ["C", 0.0, 0.0, 0.1722], ["C", 0.1667, 0.3333, 0.1722], ["C", 0.3333, 0.6667, 0.1722], ["C", 0.3333, 0.1667, 0.1722], ["C", 0.5, 0.5, 0.1722], ["C", 0.6667, 0.8333, 0.1722], ["C", 0.5, 1.0, 0.1722], ["C", 0.6667, 0.3333, 0.1722], ["C", 0.8333, 0.6667, 0.1722], ["C", 0.8333, 0.1667, 0.1722], ["Si", 1.0, 0.5, 0.2121], ["Si", 0.1667, 0.8333, 0.2121], ["Si", 0.0, 0.0, 0.2121], ["Si", 0.1667, 0.3333, 0.2121], ["Si", 0.3333, 0.6667, 0.2121], ["Si", 0.3333, 0.1667, 0.2121], ["Si", 0.5, 0.5, 0.2121], ["Si", 0.6667, 0.8333, 0.2121], ["Si", 0.5, 1.0, 0.2121], ["Si", 0.6667, 0.3333, 0.2121], ["Si", 0.8333, 0.6667, 0.2121], ["Si", 0.8333, 0.1667, 0.2121], ["C", 0.1667, 0.6667, 0.2254], ["C", 0.3333, 0.0, 0.2254], ["C", 0.1667, 0.1667, 0.2254], ["C", 0.3333, 0.5, 0.2254], ["C", 0.5, 0.8333, 0.2254], ["C", 0.5, 0.3333, 0.2254], ["C", 0.6667, 0.6667, 0.2254], ["C", 0.8333, 0.0, 0.2254], ["C", 0.6667, 0.1667, 0.2254], ["C", 0.8333, 0.5, 0.2254], ["C", 0.0, 0.8333, 0.2254], ["C", 0.0, 0.3333, 0.2254], ["H", 0.1667, 0.6667, 0.2479], ["H", 0.3333, 0.0, 0.2479], ["H", 0.1667, 0.1667, 0.2479], ["H", 0.3333, 0.5, 0.2479], ["H", 0.5, 0.8333, 0.2479], ["H", 0.5, 0.3333, 0.2479], ["H", 0.6667, 0.6667, 0.2479], ["H", 0.8333, 0.0, 0.2479], ["H", 0.6667, 0.1667, 0.2479], ["H", 0.8333, 0.5, 0.2479], ["H", 0.0, 0.8333, 0.2479], ["H", 0.0, 0.3333, 0.2479], ["N", 0.1824, 0.7716, 0.7587], ["Y", 0.2996, 0.3097, 0.639], ["O", 0.8356, 0.4233, 0.7916], ["O", 0.318, 0.6513, 0.965], ["Y", 0.8873, 0.1124, 0.7437], ["N", 0.3825, 0.4966, 0.6704], ["Y", 0.4919, 0.1289, 0.64], ["Y", 0.1897, 0.6948, 0.9304], ["O", 0.4118, 0.7833, 0.9108], ["O", 0.2772, 0.5929, 0.8548], ["N", 0.0683, 0.2093, 0.67], ["Y", 0.137, 0.0756, 0.695], ["N", 0.0617, 0.1264, 0.9058], ["N", 0.5163, 0.068, 0.7851], ["N", 0.8557, 0.192, 0.9606], ["O", 0.8379, 0.6688, 0.6125], ["Y", 0.659, 0.999, 0.9385], ["Y", 0.8581, 0.0693, 0.877], ["Y", 0.9029, 0.8662, 0.6386], ["Y", 0.3971, 0.1839, 0.8139], ["N", 0.9659, 0.9529, 0.7312], ["O", 0.9265, 0.6398, 0.8542], ["O", 0.043, 0.4897, 0.9067], ["N", 0.705, 0.1014, 0.7182], ["Y", 0.7521, 0.6524, 0.8856], ["O", 0.0984, 0.5686, 0.6792], ["Y", 0.724, 0.5098, 0.8242], ["Y", 0.5034, 0.7748, 0.8686], ["O", 0.8945, 0.5876, 0.7299], ["O", 0.3336, 0.6721, 0.6131], ["Y", 0.7199, 0.1783, 0.8129], ["Y", 0.0422, 0.8839, 0.7702], ["O", 0.7712, 0.2768, 0.6637], ["Y", 0.5151, 0.0847, 0.7398], ["Y", 0.1763, 0.4132, 0.6953], ["O", 0.4896, 0.752, 0.8082], ["O", 0.161, 0.3407, 0.61], ["O", 0.181, 0.1163, 0.7834], ["O", 0.687, 0.82, 0.8992], ["N", 0.1763, 0.414, 0.7892], ["Y", 0.0443, 0.5042, 0.7694], ["Y", 0.693, 0.5108, 0.7603], ["N", 0.5042, 0.4161, 0.791], ["O", 0.3474, 0.165, 0.6111], ["Y", 0.2679, 0.2854, 0.8843], ["O", 0.6711, 0.3451, 0.9654], ["O", 0.2711, 0.2956, 0.7196], ["Y", 0.0993, 0.7233, 0.7104], ["Y", 0.301, 0.3342, 0.7644], ["N", 0.3062, 0.1786, 0.9632], ["Y", 0.805, 0.3598, 0.7073], ["N", 0.2741, 0.2743, 0.8383], ["O", 0.2508, 0.9289, 0.8261], ["N", 0.6595, 0.8269, 0.9632], ["Y", 0.5112, 0.6873, 0.6423], ["Y", 0.1693, 0.0034, 0.9317], ["Y", 0.9695, 0.2916, 0.6359], ["O", 0.6648, 0.979, 0.8464], ["Y", 0.8058, 0.489, 0.6403], ["O", 0.94, 0.9646, 0.8434], ["Y", 0.838, 0.3734, 0.9327], ["O", 0.6869, 0.8202, 0.6121], ["O", 0.7373, 0.1649, 0.9028], ["O", 0.9456, 0.2681, 0.8472], ["O", 0.6113, 0.5928, 0.7286], ["O", 0.4855, 0.4993, 0.6128], ["Y", 0.584, 0.2237, 0.8822], ["Y", 0.0835, 0.2383, 0.9455], ["O", 0.8262, 0.7204, 0.7902], ["O", 0.3828, 0.1997, 0.6705], ["O", 0.1654, 0.8369, 0.9634], ["O", 0.0232, 0.0285, 0.6102], ["Y", 0.3527, 0.8447, 0.7967], ["N", 0.7869, 0.1298, 0.6151], ["N", 0.6127, 0.2766, 0.8378], ["O", 0.723, 0.5138, 0.6794], ["O", 0.9956, 0.5014, 0.6144], ["O", 0.6498, 0.3261, 0.6122], ["O", 0.0064, 0.5217, 0.964], ["O", 0.996, 0.3616, 0.7316], ["Y", 0.2233, 0.7421, 0.6438], ["O", 0.3514, 0.4315, 0.9198], ["N", 0.6844, 0.434, 0.9054], ["O", 0.7241, 0.8315, 0.67], ["Y", 0.4886, 0.6565, 0.937], ["O", 0.0099, 0.0169, 0.9643], ["Y", 0.6922, 0.0244, 0.6726], ["Y", 0.0467, 0.4983, 0.8618], ["Y", 0.4909, 0.3402, 0.9386], ["O", 0.3702, 0.1663, 0.9022], ["O", 0.122, 0.8272, 0.9008], ["Y", 0.3884, 0.5155, 0.8218], ["Y", 0.0645, 0.1957, 0.8163], ["O", 0.5166, 0.5124, 0.9674], ["O", 0.8439, 0.0696, 0.7896], ["O", 0.1689, 0.8428, 0.612], ["O", 0.5012, 0.0088, 0.9646], ["N", 0.0319, 0.8354, 0.6774], ["N", 0.6197, 0.6354, 0.8479], ["Y", 0.0875, 0.8789, 0.8572], ["Y", 0.7269, 0.8411, 0.8147], ["N", 0.4578, 0.9122, 0.6575], ["Y", 0.8057, 0.7449, 0.7045], ["Y", 0.4983, 0.412, 0.6978], ["O", 0.6006, 0.3112, 0.7299]]}, "structure_after_r2scan": {"lattice_angstrom": [[9.228, 5.328, 0.0], [-9.228, 5.328, 0.0], [0.0, 0.0, 47.478]], "sites_fractional": [["Si", 0.9987, 0.496, 0.5789], ["Si", 0.1638, 0.8302, 0.5779], ["Si", 0.0048, 0.0048, 0.5769], ["Si", 0.1642, 0.3322, 0.5763], ["Si", 0.3303, 0.6627, 0.5785], ["Si", 0.3368, 0.165, 0.5769], ["Si", 0.4967, 0.497, 0.5781], ["Si", 0.6746, 0.8306, 0.5786], ["Si", 0.5003, 0.9965, 0.57], ["Si", 0.6627, 0.3315, 0.5775], ["Si", 0.8327, 0.6642, 0.5775], ["Si", 0.8213, 0.1521, 0.5802], ["C", 0.165, 0.6637, 0.5649], ["C", 0.3316, 0.9955, 0.5636], ["C", 0.1715, 0.1683, 0.5635], ["C", 0.3322, 0.4998, 0.564], ["C", 0.5021, 0.8292, 0.5653], ["C", 0.4995, 0.3328, 0.5638], ["C", 0.6654, 0.6619, 0.5643], ["C", 0.8339, 0.9971, 0.5639], ["C", 0.6647, 0.1661, 0.5637], ["C", 0.8329, 0.4971, 0.565], ["C", 0.9994, 0.8325, 0.5644], ["C", 0.9934, 0.3274, 0.5651], ["Si", 0.1656, 0.6651, 0.5248], ["Si", 0.3325, 0.9993, 0.5234], ["Si", 0.1677, 0.1675, 0.5242], ["Si", 0.3329, 0.5, 0.5245], ["Si", 0.5006, 0.832, 0.524], ["Si", 0.4999, 0.3341, 0.5243], ["Si", 0.6668, 0.6658, 0.5246], ["Si", 0.8338, 0.9996, 0.5246], ["Si", 0.6671, 0.1674, 0.5236], ["Si", 0.8332, 0.4996, 0.5248], ["Si", 0.9992, 0.8327, 0.5246], ["Si", 0.9982, 0.3319, 0.5251], ["C", 0.1667, 0.5, 0.511], ["C", 0.3333, 0.8333, 0.511], ["C", 0.1667, 1.0, 0.511], ["C", 0.3333, 0.3333, 0.511], ["C", 0.5, 0.6667, 0.511], ["C", 0.5, 0.1667, 0.511], ["C", 0.6667, 0.5, 0.511], ["C", 0.8333, 0.8333, 0.511], ["C", 0.6667, 1.0, 0.511], ["C", 0.8333, 0.3333, 0.511], ["C", 0.0, 0.6667, 0.511], ["C", 0.0, 0.1667, 0.511], ["Si", 0.1667, 0.5, 0.4711], ["Si", 0.3333, 0.8333, 0.4711], ["Si", 0.1667, 1.0, 0.4711], ["Si", 0.3333, 0.3333, 0.4711], ["Si", 0.5, 0.6667, 0.4711], ["Si", 0.5, 0.1667, 0.4711], ["Si", 0.6667, 0.5, 0.4711], ["Si", 0.8333, 0.8333, 0.4711], ["Si", 0.6667, 1.0, 0.4711], ["Si", 0.8333, 0.3333, 0.4711], ["Si", 0.0, 0.6667, 0.4711], ["Si", 0.0, 0.1667, 0.4711], ["C", 0.1667, 0.6667, 0.4578], ["C", 0.3333, 0.0, 0.4578], ["C", 0.1667, 0.1667, 0.4578], ["C", 0.3333, 0.5, 0.4578], ["C", 0.5, 0.8333, 0.4578], ["C", 0.5, 0.3333, 0.4578], ["C", 0.6667, 0.6667, 0.4578], ["C", 0.8333, 0.0, 0.4578], ["C", 0.6667, 0.1667, 0.4578], ["C", 0.8333, 0.5, 0.4578], ["C", 0.0, 0.8333, 0.4578], ["C", 0.0, 0.3333, 0.4578], ["Si", 0.1667, 0.6667, 0.4181], ["Si", 0.3333, 0.0, 0.4181], ["Si", 0.1667, 0.1667, 0.4181], ["Si", 0.3333, 0.5, 0.4181], ["Si", 0.5, 0.8333, 0.4181], ["Si", 0.5, 0.3333, 0.4181], ["Si", 0.6667, 0.6667, 0.4181], ["Si", 0.8333, 0.0, 0.4181], ["Si", 0.6667, 0.1667, 0.4181], ["Si", 0.8333, 0.5, 0.4181], ["Si", 0.0, 0.8333, 0.4181], ["Si", 0.0, 0.3333, 0.4181], ["C", 1.0, 0.5, 0.405], ["C", 0.1667, 0.8333, 0.405], ["C", 0.0, 0.0, 0.405], ["C", 0.1667, 0.3333, 0.405], ["C", 0.3333, 0.6667, 0.405], ["C", 0.3333, 0.1667, 0.405], ["C", 0.5, 0.5, 0.405], ["C", 0.6667, 0.8333, 0.405], ["C", 0.5, 1.0, 0.405], ["C", 0.6667, 0.3333, 0.405], ["C", 0.8333, 0.6667, 0.405], ["C", 0.8333, 0.1667, 0.405], ["Si", 1.0, 0.5, 0.3651], ["Si", 0.1667, 0.8333, 0.3651], ["Si", 0.0, 0.0, 0.3651], ["Si", 0.1667, 0.3333, 0.3651], ["Si", 0.3333, 0.6667, 0.3651], ["Si", 0.3333, 0.1667, 0.3651], ["Si", 0.5, 0.5, 0.3651], ["Si", 0.6667, 0.8333, 0.3651], ["Si", 0.5, 1.0, 0.3651], ["Si", 0.6667, 0.3333, 0.3651], ["Si", 0.8333, 0.6667, 0.3651], ["Si", 0.8333, 0.1667, 0.3651], ["C", 0.1667, 0.6667, 0.3518], ["C", 0.3333, 0.0, 0.3518], ["C", 0.1667, 0.1667, 0.3518], ["C", 0.3333, 0.5, 0.3518], ["C", 0.5, 0.8333, 0.3518], ["C", 0.5, 0.3333, 0.3518], ["C", 0.6667, 0.6667, 0.3518], ["C", 0.8333, 0.0, 0.3518], ["C", 0.6667, 0.1667, 0.3518], ["C", 0.8333, 0.5, 0.3518], ["C", 0.0, 0.8333, 0.3518], ["C", 0.0, 0.3333, 0.3518], ["H", 0.1667, 0.6667, 0.3292], ["H", 0.3333, 0.0, 0.3292], ["H", 0.1667, 0.1667, 0.3292], ["H", 0.3333, 0.5, 0.3292], ["H", 0.5, 0.8333, 0.3292], ["H", 0.5, 0.3333, 0.3292], ["H", 0.6667, 0.6667, 0.3292], ["H", 0.8333, 0.0, 0.3292], ["H", 0.6667, 0.1667, 0.3292], ["H", 0.8333, 0.5, 0.3292], ["H", 0.0, 0.8333, 0.3292], ["H", 0.0, 0.3333, 0.3292], ["Si", 0.004, 0.5085, 0.9982], ["Si", 0.17, 0.836, 0.9979], ["Si", 0.9954, 0.0013, 0.9984], ["Si", 0.169, 0.3362, 0.0086], ["Si", 0.3328, 0.6684, 0.9989], ["Si", 0.3276, 0.1685, 0.9977], ["Si", 0.5055, 0.5, 0.0006], ["Si", 0.6654, 0.8349, 0.9979], ["Si", 0.4994, 0.0026, 0.9985], ["Si", 0.6645, 0.3313, 0.9994], ["Si", 0.8323, 0.6683, 0.0069], ["Si", 0.8361, 0.1698, 0.9966], ["C", 0.1678, 0.67, 0.0126], ["C", 0.3321, 0.0029, 0.012], ["C", 0.1624, 0.1654, 0.0141], ["C", 0.3381, 0.5035, 0.0133], ["C", 0.4981, 0.8341, 0.0126], ["C", 0.4989, 0.3317, 0.0132], ["C", 0.6669, 0.669, 0.0141], ["C", 0.8326, 0.0022, 0.0123], ["C", 0.6691, 0.1682, 0.0124], ["C", 0.8338, 0.5006, 0.0127], ["C", 0.0017, 0.8361, 0.0119], ["C", 0.0013, 0.3391, 0.0123], ["Si", 0.1676, 0.6682, 0.0524], ["Si", 0.3339, 0.0005, 0.0519], ["Si", 0.1656, 0.1657, 0.0537], ["Si", 0.3348, 0.5012, 0.0537], ["Si", 0.4995, 0.8343, 0.0521], ["Si", 0.4996, 0.3317, 0.0526], ["Si", 0.6666, 0.6673, 0.0537], ["Si", 0.8324, 0.0006, 0.0519], ["Si", 0.6665, 0.1657, 0.0521], ["Si", 0.8333, 0.4997, 0.0533], ["Si", 0.0006, 0.8343, 0.053], ["Si", 0.9993, 0.3338, 0.0532], ["C", 0.1667, 0.5, 0.0662], ["C", 0.3333, 0.8333, 0.0662], ["C", 0.1667, 1.0, 0.0662], ["C", 0.3333, 0.3333, 0.0662], ["C", 0.5, 0.6667, 0.0662], ["C", 0.5, 0.1667, 0.0662], ["C", 0.6667, 0.5, 0.0662], ["C", 0.8333, 0.8333, 0.0662], ["C", 0.6667, 1.0, 0.0662], ["C", 0.8333, 0.3333, 0.0662], ["C", 0.0, 0.6667, 0.0662], ["C", 0.0, 0.1667, 0.0662], ["Si", 0.1667, 0.5, 0.1061], ["Si", 0.3333, 0.8333, 0.1061], ["Si", 0.1667, 1.0, 0.1061], ["Si", 0.3333, 0.3333, 0.1061], ["Si", 0.5, 0.6667, 0.1061], ["Si", 0.5, 0.1667, 0.1061], ["Si", 0.6667, 0.5, 0.1061], ["Si", 0.8333, 0.8333, 0.1061], ["Si", 0.6667, 1.0, 0.1061], ["Si", 0.8333, 0.3333, 0.1061], ["Si", 0.0, 0.6667, 0.1061], ["Si", 0.0, 0.1667, 0.1061], ["C", 0.1667, 0.6667, 0.1193], ["C", 0.3333, 0.0, 0.1193], ["C", 0.1667, 0.1667, 0.1193], ["C", 0.3333, 0.5, 0.1193], ["C", 0.5, 0.8333, 0.1193], ["C", 0.5, 0.3333, 0.1193], ["C", 0.6667, 0.6667, 0.1193], ["C", 0.8333, 0.0, 0.1193], ["C", 0.6667, 0.1667, 0.1193], ["C", 0.8333, 0.5, 0.1193], ["C", 0.0, 0.8333, 0.1193], ["C", 0.0, 0.3333, 0.1193], ["Si", 0.1667, 0.6667, 0.1591], ["Si", 0.3333, 0.0, 0.1591], ["Si", 0.1667, 0.1667, 0.1591], ["Si", 0.3333, 0.5, 0.1591], ["Si", 0.5, 0.8333, 0.1591], ["Si", 0.5, 0.3333, 0.1591], ["Si", 0.6667, 0.6667, 0.1591], ["Si", 0.8333, 0.0, 0.1591], ["Si", 0.6667, 0.1667, 0.1591], ["Si", 0.8333, 0.5, 0.1591], ["Si", 0.0, 0.8333, 0.1591], ["Si", 0.0, 0.3333, 0.1591], ["C", 1.0, 0.5, 0.1722], ["C", 0.1667, 0.8333, 0.1722], ["C", 0.0, 0.0, 0.1722], ["C", 0.1667, 0.3333, 0.1722], ["C", 0.3333, 0.6667, 0.1722], ["C", 0.3333, 0.1667, 0.1722], ["C", 0.5, 0.5, 0.1722], ["C", 0.6667, 0.8333, 0.1722], ["C", 0.5, 1.0, 0.1722], ["C", 0.6667, 0.3333, 0.1722], ["C", 0.8333, 0.6667, 0.1722], ["C", 0.8333, 0.1667, 0.1722], ["Si", 1.0, 0.5, 0.2121], ["Si", 0.1667, 0.8333, 0.2121], ["Si", 0.0, 0.0, 0.2121], ["Si", 0.1667, 0.3333, 0.2121], ["Si", 0.3333, 0.6667, 0.2121], ["Si", 0.3333, 0.1667, 0.2121], ["Si", 0.5, 0.5, 0.2121], ["Si", 0.6667, 0.8333, 0.2121], ["Si", 0.5, 1.0, 0.2121], ["Si", 0.6667, 0.3333, 0.2121], ["Si", 0.8333, 0.6667, 0.2121], ["Si", 0.8333, 0.1667, 0.2121], ["C", 0.1667, 0.6667, 0.2254], ["C", 0.3333, 0.0, 0.2254], ["C", 0.1667, 0.1667, 0.2254], ["C", 0.3333, 0.5, 0.2254], ["C", 0.5, 0.8333, 0.2254], ["C", 0.5, 0.3333, 0.2254], ["C", 0.6667, 0.6667, 0.2254], ["C", 0.8333, 0.0, 0.2254], ["C", 0.6667, 0.1667, 0.2254], ["C", 0.8333, 0.5, 0.2254], ["C", 0.0, 0.8333, 0.2254], ["C", 0.0, 0.3333, 0.2254], ["H", 0.1667, 0.6667, 0.2479], ["H", 0.3333, 0.0, 0.2479], ["H", 0.1667, 0.1667, 0.2479], ["H", 0.3333, 0.5, 0.2479], ["H", 0.5, 0.8333, 0.2479], ["H", 0.5, 0.3333, 0.2479], ["H", 0.6667, 0.6667, 0.2479], ["H", 0.8333, 0.0, 0.2479], ["H", 0.6667, 0.1667, 0.2479], ["H", 0.8333, 0.5, 0.2479], ["H", 0.0, 0.8333, 0.2479], ["H", 0.0, 0.3333, 0.2479], ["N", 0.1811, 0.7434, 0.7579], ["Y", 0.2976, 0.2959, 0.6385], ["O", 0.8381, 0.391, 0.7909], ["O", 0.3172, 0.6457, 0.9649], ["Y", 0.8901, 0.0898, 0.7438], ["N", 0.3787, 0.4797, 0.6703], ["Y", 0.502, 0.1277, 0.6409], ["Y", 0.1863, 0.6836, 0.9305], ["O", 0.4018, 0.765, 0.9091], ["O", 0.2767, 0.5421, 0.8572], ["N", 0.0647, 0.1894, 0.6699], ["Y", 0.1376, 0.0557, 0.6943], ["N", 0.061, 0.1233, 0.9061], ["N", 0.5189, 0.0408, 0.7842], ["N", 0.8575, 0.1881, 0.9609], ["O", 0.8368, 0.6617, 0.6124], ["Y", 0.6628, 0.997, 0.9397], ["Y", 0.8592, 0.0533, 0.8764], ["Y", 0.9039, 0.8569, 0.6385], ["Y", 0.3996, 0.1548, 0.8142], ["N", 0.9684, 0.9309, 0.7306], ["O", 0.9356, 0.6114, 0.8532], ["O", 0.0443, 0.4721, 0.9078], ["N", 0.7093, 0.0812, 0.7179], ["Y", 0.7542, 0.6278, 0.8848], ["O", 0.0884, 0.5405, 0.6784], ["Y", 0.7297, 0.4811, 0.8238], ["Y", 0.4981, 0.744, 0.868], ["O", 0.8878, 0.5649, 0.7284], ["O", 0.3342, 0.6682, 0.6131], ["Y", 0.7211, 0.1504, 0.8125], ["Y", 0.0388, 0.8562, 0.7694], ["O", 0.761, 0.2606, 0.6638], ["Y", 0.5166, 0.0608, 0.739], ["Y", 0.1749, 0.3925, 0.6956], ["O", 0.4838, 0.7227, 0.811], ["O", 0.1603, 0.3353, 0.6105], ["O", 0.1815, 0.0835, 0.7836], ["O", 0.6642, 0.7659, 0.8997], ["N", 0.1776, 0.3819, 0.7887], ["Y", 0.0482, 0.476, 0.7697], ["Y", 0.6914, 0.4873, 0.7599], ["N", 0.5038, 0.3846, 0.7906], ["O", 0.3534, 0.1582, 0.6109], ["Y", 0.2673, 0.2783, 0.8839], ["O", 0.67, 0.3399, 0.9653], ["O", 0.2678, 0.2713, 0.7192], ["Y", 0.0941, 0.6966, 0.7101], ["Y", 0.3002, 0.2999, 0.7643], ["N", 0.3003, 0.1759, 0.9632], ["Y", 0.8046, 0.3366, 0.7075], ["N", 0.2749, 0.2406, 0.8386], ["O", 0.2583, 0.8985, 0.8269], ["N", 0.6569, 0.8213, 0.9632], ["Y", 0.5081, 0.6725, 0.6421], ["Y", 0.1646, 0.9939, 0.932], ["Y", 0.9703, 0.2848, 0.6367], ["O", 0.6689, 0.9495, 0.8467], ["Y", 0.8113, 0.4843, 0.6405], ["O", 0.9388, 0.9336, 0.8443], ["Y", 0.8378, 0.3631, 0.933], ["O", 0.6854, 0.8166, 0.6124], ["O", 0.7366, 0.1475, 0.902], ["O", 0.95, 0.2415, 0.8472], ["O", 0.6102, 0.5725, 0.7288], ["O", 0.4828, 0.4909, 0.6125], ["Y", 0.5785, 0.2031, 0.8827], ["Y", 0.0938, 0.238, 0.9448], ["O", 0.8256, 0.6914, 0.7896], ["O", 0.3816, 0.1857, 0.6703], ["O", 0.1652, 0.8315, 0.9634], ["O", 0.0226, 0.0237, 0.6106], ["Y", 0.356, 0.8195, 0.7959], ["N", 0.7865, 0.129, 0.6149], ["N", 0.6156, 0.2485, 0.838], ["O", 0.7155, 0.5048, 0.6779], ["O", 0.9983, 0.4965, 0.6142], ["O", 0.6538, 0.3257, 0.6121], ["O", 0.0029, 0.5177, 0.9641], ["O", 0.9964, 0.3396, 0.7316], ["Y", 0.2202, 0.7365, 0.6441], ["O", 0.3391, 0.415, 0.9216], ["N", 0.6825, 0.414, 0.905], ["O", 0.7236, 0.8157, 0.67], ["Y", 0.4899, 0.6491, 0.9361], ["O", 0.0085, 0.0117, 0.9644], ["Y", 0.6922, 0.0084, 0.6719], ["Y", 0.0483, 0.4689, 0.863], ["Y", 0.4885, 0.331, 0.9385], ["O", 0.3664, 0.1556, 0.9028], ["O", 0.1088, 0.8108, 0.9016], ["Y", 0.3934, 0.4834, 0.8217], ["Y", 0.0673, 0.1663, 0.8163], ["O", 0.5197, 0.5081, 0.967], ["O", 0.847, 0.04, 0.7895], ["O", 0.1703, 0.8381, 0.6119], ["O", 0.5029, 0.0077, 0.9645], ["N", 0.0335, 0.8129, 0.6759], ["N", 0.6249, 0.605, 0.8462], ["Y", 0.0888, 0.8514, 0.8567], ["Y", 0.7272, 0.812, 0.8156], ["N", 0.4584, 0.9049, 0.6573], ["Y", 0.802, 0.7228, 0.7039], ["Y", 0.4956, 0.3947, 0.6976], ["O", 0.5977, 0.2874, 0.729]]}, "definitions": "The barrier for holes is the channel's valence edge less the insulator's, and that for electrons is the insulator's conduction edge less the channel's. By our own rule, the glass's valence edge passes over one filled level for every 20 anions, which in oxides usually puts it 0.2 to 0.7 eV under the highest, and with nitrogen can put it further. Its conduction edge passes over up to as many empty levels that are spread over fewer than ten atoms.", "run_times": ["r²SCAN and HSE06 on the channel's crystal (8 atoms): 8 s on 16 vCPUs (Intel Xeon).", "melt, quench and vibrations of the glass with PET-MAD, 6 runs (99 atoms): 997 to 1,136 s each on 4 vCPUs (Intel Xeon).", "r²SCAN relaxation of the glass in the DFT code, 6 runs (99 atoms): 90 to 743 s each on 16 vCPUs (AMD EPYC).", "levels of the glass in the DFT code, once with HSE06 and twice with dielectric-dependent PBE0, 6 runs (99 atoms): 201 to 365 s each on 16 vCPUs (AMD EPYC).", "melt and quench of the insulator on the channel with PET-MAD, 10 runs (273 atoms): 722 to 1,572 s each on 16 vCPUs (AMD EPYC, Intel Xeon).", "r²SCAN relaxation of the stack in the DFT code, 10 runs (369 atoms): 223 to 718 s each on 16 vCPUs (AMD EPYC, Intel Xeon)."]}